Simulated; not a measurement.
{"formula": "KYMgSe3", "space_group": "Cmcm", "property": "Bader charges", "method": {"name": "r²SCAN+rVV10, with Bader's analysis of the density", "program": "our DFT code", "known_error": "In our tests on over 100 crystals, our DFT code's and VASP's mean charges of an element differed by 0.01 e in the median, and by about 0.3 e at most, in perchlorates, where our DFT code's match a calculation with all the electrons."}, "notes": ["Sites are numbered by element in the order of the structure's list, and are given only where an element's atoms differ by 0.05 e or more.", "A Bader charge is not an oxidation state: in a salt it's usually smaller, and in an alloy it also counts how the atoms share the space.", "Our own script averages the atoms' charges, and gives any maximum of the density on a bond between two like atoms of a non-metal or metalloid to those atoms.", "The remaining notes are on the crystal's structure and ground state.", "The gap in r²SCAN+rVV10 is typically 20 to 30% too narrow, by our tests."], "structure": {"cell": {"a": 4.199, "b": 14.478, "c": 11.082}, "sites": [["K", "4c", 0, 0.2558, 0.25], ["Y", "4a", 0, 0, 0], ["Mg", "4c", 0, 0.537, 0.25], ["Se", "4c", 0, 0.9338, 0.25], ["Se", "8f", 0, 0.3714, 0.5576]], "relaxed_in": "r²SCAN+rVV10", "starting_structure": "a calculated one from the Alexandria database"}, "values": {"mean_charges_e": {"K": 0.83, "Y": 1.97, "Mg": 1.63, "Se": -1.48}, "charges_of_unlike_sites_e": {"Se1": -1.54, "Se2": -1.45}, "mean_basin_volumes_Å3": {"K": 22.4, "Y": 15.3, "Mg": 6.2, "Se": 41.5}}, "ground_state": {"method": "r²SCAN+rVV10", "program": "our DFT code", "energy_above_hull_meV_per_atom": 67, "magnetic_order": "none"}, "run_times": {"this_property": ["Our DFT code, r²SCAN+rVV10 single point with Bader charges (12 atoms, 108 k-points): 54 s on 4 vCPUs (Intel Xeon)."]}}